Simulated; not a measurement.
{"formula": "Cu2ZnSnTe3Se", "space_group": "Cm", "property": "surface energy and work function", "of": {"face": "(1 1 0)", "terminations": ["half a plane of Zn, with Te at 0.47 Å beneath it as cut", "half a plane of Zn, with Te at 0.64 Å beneath it as cut"]}, "method": {"name": "r²SCAN+rVV10 on a slab", "program": "dft", "known_error": "In our r²SCAN tests, work functions were 0.2 eV too low on average and up to 0.7 (37 faces of 16 crystals), and five elements' mean surface energies within 21% of measurement; compounds' are untested."}, "notes": ["The surface stress is rough: in our test on one face of a metal, it went from 0.8 to 1.9 N/m with the mesh and the thickness.", "The cut leaves half of one plane on each side, and a face that ends in a whole plane can have very different values.", "The cut breaks 5.0 Cu–Te (2.55 to 2.57 Å), 3.8 Zn–Te (2.64 to 2.66 Å) and 1.3 Zn–Se (2.48 Å) bonds per nm², for the two new faces together.", "The slab's two sides differ, so its energy and stress are their means, and any pair of numbers is in the order of the terminations.", "The slab is bare and stoichiometric. A learned potential (PET-OMat) chose its cut and starting positions, from which r²SCAN+rVV10 relaxed it, with its middle held. A reconstruction may have been missed, and no other thickness was tried.", "The values leave out spin–orbit coupling.", "The remaining notes are on the crystal's structure and ground state.", "r²SCAN+rVV10 puts Cu's and Ag's filled d levels too high, so such a compound's gap is typically 0.6 to 1.1 eV too narrow, and can close."], "caution": "Some of these results are doubtful; see the notes after them.", "structure": {"cell": {"a": 8.444, "b": 8.486, "c": 7.312, "beta": 125.16}, "sites": [["Cu", "4b", 0, 0.2371, 0], ["Zn", "2a", 0.48, 0, 0.4782], ["Sn", "2a", 0.0043, 0, 0.483], ["Te", "2a", 0.5993, 0, 0.2122], ["Te", "4b", 0.1306, 0.2619, 0.7618], ["Se", "2a", 0.1218, 0, 0.2209]], "relaxed_in": "r²SCAN+rVV10", "starting_structure": "a calculated one from the Open Quantum Materials Database", "slab": {"atoms": 48, "thickness_A": 16.1, "surface_cell": {"a": 7.31, "b": 11.21, "gamma": 102.6}}}, "values": {"mean_surface_energy_J_per_m2": 0.56, "work_function_eV": null, "mean_tensile_surface_stress_averaged_over_directions_N_per_m": 0.0, "outer_atoms_move_out_from_slab_middle_A": [{"Zn": -1.67}, {"Zn": -2.23}]}, "ground_state": {"method": "r²SCAN+rVV10", "program": "dft", "energy_above_hull_meV_per_atom": 42, "magnetic_order": "none"}, "notes_on_the_results": {"notes": ["The crystal has next to no gap, but the slab has one of 0.32 eV, and its Fermi level is taken at the middle of that. So its levels are unreliable, and aren't given as values.", "Relaxing forms new Cu–Zn bonds of 2.52 Å.", "It moves Zn atoms by up to 2.3 Å, so the values are of a face that has rearranged, and may no longer end as it was cut.", "Another cut of this face gives 0.63 J/m², as the mean of its two sides.", "Another cut of this face gives 0.67 J/m², as the mean of its two sides."]}, "run_times": {"this_property": ["The learned potential PET-OMat, first guess at the structure, which DFT may not use (8 atoms): 9 s on 4 vCPUs (Intel Xeon).", "The learned potential PET-OMat, screening and relaxations of candidate slabs, 3 runs (at most 112 atoms): from 46 s (1 face) to 3.2 min (14 faces) on 16 vCPUs, summing to 5.2 min.", "r²SCAN+rVV10 relaxation in a fixed cell, 6 runs (cell with vacuum): from 46 s (24 atoms, 25 k-points, 5 steps) to 5.1 min (48 atoms, 20 k-points, 10 steps) on 16 vCPUs (AMD EPYC), summing to 18 min.", "r²SCAN+rVV10 single point, 8 runs: from 54 s (8 atoms, 1,040 k-points) to 3.0 min (48 atoms, 32 k-points, cell with vacuum) on 16 vCPUs (AMD EPYC), summing to 17 min.", "r²SCAN+rVV10 single point, 2 runs: 1.9 min (8 atoms, 1,100 k-points) and 7.6 min (24 atoms, 64 k-points, cell with vacuum) on 4 vCPUs (Intel Xeon 6975P-C).", "r²SCAN+rVV10 single point with band energies, 2 runs (cell with vacuum): 2.4 min (24 atoms, 100 k-points, bands at 38 k-points) and 3.9 min (48 atoms, 40 k-points, bands at 17 k-points) on 16 vCPUs (AMD EPYC).", "r²SCAN+rVV10 single point (8 atoms, 1,024 k-points): 2.9 min on 4 vCPUs (Intel Xeon 6975P-C).", "Together these used 13 vCPU-hours.", "These runs were for 6 cuts of its faces together."]}}